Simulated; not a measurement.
{"formula": "Ti2Mn3Al", "space_group": "P4/mmm", "property": "magnetocrystalline anisotropy and orbital moments", "method": {"name": "r²SCAN with spin–orbit coupling, in the projected form, by second variation, summed by tetrahedra", "program": "dft", "known_error": "On 20 ferromagnetic metals in our tests, given their measured structures and orders, it had the measured easy direction for 16 and the anisotropy constant within a factor of two for 10, but another order can reverse its sign. r²SCAN has no unique form for spins that can tilt. On 60 random magnets with small cells, in the DFT code but with smearing, older PAW data and coarser k-meshes, the spin–orbit part in its multicollinear form, which we trust less, differed from the projected form's by a median of 21%, and had the other sign for 6. In the projected form, second variation came within 10% of self-consistent runs for 56 of the 58 of those that had both."}, "notes": ["The anisotropy is for 0 K, and includes the dipolar energy. We haven't tested the orbital moments against measurements.", "The remaining notes are on the crystal's structure and ground state.", "r²SCAN can give a metal moments that are too large, or that the real one lacks, and can choose the wrong order.", "r²SCAN's large moments on Mn made several metals' volumes over 5% too large in our tests."], "values": {"anisotropy_constant_MJ_per_m3": -0.38, "anisotropy_energy_meV_per_magnetic_atom": -0.069, "easy_plane_at_right_angles_to": "c", "direction_is_clear_of_the_k_point_error": true, "orbital_moments_μB": {"spins along c": {"Ti": -0.012, "Mn1": 0.008, "Mn2": 0.012}, "spins along a": {"Ti": -0.012, "Mn1": 0.005, "Mn2": 0.011}}}, "structure": {"cell": {"a": 3.155, "c": 8.796}, "sites": [["Ti", "2g", 0, 0, 0.1736], ["Mn", "1c", 0.5, 0.5, 0], ["Mn", "2h", 0.5, 0.5, 0.3333], ["Al", "1b", 0, 0, 0.5]], "relaxed_in": "r²SCAN", "starting_structure": "a calculated one from the Alexandria database"}, "ground_state": {"method": "r²SCAN", "program": "dft", "energy_above_hull_meV_per_atom": null, "magnetic_order": "antiferromagnetic"}, "notes_on_the_results": {"notes": ["In the calculated order, spins are opposed in all of the Mn2–Mn2 pairs at 2.93 Å and in none of the Mn1–Mn1 pairs at 3.15 Å. An element's sites are numbered as they come in the structure. The real crystal's pattern can be another.", "Spin–orbit coupling is added to the collinear state by second variation. In r²SCAN the spin moments within atomic spheres are Ti ±1.05, Mn1 ±2.94, Mn2 ±3.12 μB. The magnetic atoms are taken to be those of Mn1 and Mn2.", "The spins lie in the plane at right angles to c. Along c they cost 0.069 meV per magnetic atom more, so K = −0.381 MJ/m³, to within about 0.009 from the k-points and how they are summed.", "In meV per magnetic atom, the energy along a less that along c is made of −0.027 from spin–orbit coupling in second variation with smearing, +0.000 from removing the smearing and −0.042 from the dipolar fields between the atoms (without a sample's shape). Half the change in each element's spin–orbit energy is Ti −0.009, Mn −0.016, Al −0.003. That splits what two elements cause together equally between them, and would add up to the first part if second order were exact.", "Orbital moments are means over a site's atoms, projected on orthogonalised (Löwdin) atomic orbitals, in second variation, and positive where parallel to the atom's spin.", "The dipolar part is summed over the spin density of the run without spin–orbit coupling. It leaves out each atom's field on itself, taking an atom to be all the points that lie nearest to it. With touching spheres as the atoms, it would be −0.040 meV per magnetic atom, in place of −0.042.", "In its projected form, r²SCAN sees the spin density only along the direction that is being tested, so a tilt of the spins away from that direction has no exchange field.", "The finest k-mesh has 2,304 points. The directions' energies are summed on it by tetrahedra, which have no smearing but converge more slowly with the k-mesh. The density, the spin and orbital moments and the elements' shares have a Gaussian smearing of 0.1 eV. The PAW data and the cutoff, of 528 eV, are the defaults of the DFT code.", "The remaining notes are on the crystal's structure and ground state.", "The energy above the hull isn't given."]}, "run_times": {"this_property": ["r²SCAN single point (12 atoms, 288 k-points, spin-polarised): 19 s on 4 vCPUs (Intel Xeon).", "NumPy and SciPy, dipolar sum over the spin density: 5 s on 4 vCPUs (Intel Xeon).", "r²SCAN single point with force-theorem magnetic anisotropy, continued from the converged state (12 atoms, 288 k-points, 2,304-point k-mesh for the non-self-consistent bands, spin-polarised): 3.4 min on 4 vCPUs (Intel Xeon).", "Together these used 15 vCPU-minutes."]}}